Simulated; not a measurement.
{"formula": "La6Au2N", "space_group": "P2_1/c", "property": "orbital make-up of the electronic states", "method": {"name": "r²SCAN, with Löwdin's projections of the states", "program": "our DFT code", "known_error": "In our tests on 61 crystals, our DFT code and VASP agreed within 0.05 eV on a centre and 1 point on a share nine times in ten, but another choice of orbitals often changes a share by 10 to 60% of itself, and typically moves a centre by 0.1 eV, or by 0.3 for an early metal's d and 0.7 for a metal's p."}, "notes": ["Our DFT code projects the states on free atoms' orbitals, made orthogonal by Löwdin's method, and our own script averages over energy, so counts and shares are approximate.", "A shell's centre is the mean energy of the middle 80% of its filled states, over all its element's atoms, and its marks are the means around their 10% and 90% points. Its count includes its share of the bonds, so a formally empty shell has one too.", "What a shell has below the lowest energy that is counted, as in the 2s bands of N, O and F, is left out, so its count can be short.", "Energies are from the Fermi level, and states are counted down to −12 eV. A shell may have gaps between its marks, so its centre is a mean and needn't be a level. Weight in a distant band can pull a mark far out, and the centre too.", "Densities of states are of both spins, and are converged to about 5%, except beside narrow peaks and in dips. Those at the Fermi level are averaged over about 0.1 eV, so beside a steep edge they take in its tail.", "The rest of the states lies in shells that aren't named, such as most elements' outer s, or in no orbital, as between the atoms. Most metals' empty p shells aren't projected on, so their neighbours' counts and shares take in part of that weight.", "The d shell of La is wide enough to take in part of the neighbours' states, so its weight in the filled states and at the Fermi level can be too high.", "The f shell of La is empty in the free atom, so its count is mixed in from other states, and its weight in the filled states and at the Fermi level depends much on the projection.", "These states are calculated without spin–orbit coupling, which would split Au 5d."], "caution": "The crystal's structure or ground state is in some doubt; see the notes after the results.", "structure": {"cell": {"a": 6.861, "b": 7.472, "c": 12.498, "beta": 123.3}, "sites": [["La", "4e", 0.1129, 0.0251, 0.2366], ["La", "4e", 0.2301, 0.706, 0.0563], ["La", "4e", 0.3635, 0.1781, 0.0554], ["Au", "4e", 0.3025, 0.0956, 0.7445], ["N", "2a", 0, 0, 0]], "relaxed_in": "r²SCAN", "starting_structure": "a calculated one from the Alexandria database"}, "values": {"filled_shells": {"La 5d": {"electrons_per_atom": 2.1, "centre_eV": -1.51, "lower_mark_eV": -4.6, "upper_mark_eV": -0.2}, "La 4f": {"electrons_per_atom": 0.1, "centre_eV": -1.75, "lower_mark_eV": -4.9, "upper_mark_eV": -0.2}, "Au 5d": {"electrons_per_atom": 9.4, "centre_eV": -5.06, "lower_mark_eV": -5.2, "upper_mark_eV": -4.9}, "N 2p": {"electrons_per_atom": 3.9, "centre_eV": -3.32, "lower_mark_eV": -3.5, "upper_mark_eV": -2.5}}, "states_at_the_fermi_level_per_eV_per_atom": 0.85, "mean_states_per_eV_per_atom_in_ranges_from_the_fermi_level": {"−1.5 to 0 eV": 0.89, "−0.3 to 0 eV": 0.95, "0 to 0.3 eV": 0.77, "0 to 1.5 eV": 1.28}, "shares_at_the_fermi_level_percent": {"La 5d": 73, "La 4f": 7, "Au 5d": 2, "N 2p": 1, "the rest": 16}, "states_at_the_fermi_level_per_eV_per_atom_of_its_element": {"La 5d": 0.94, "La 4f": 0.095, "Au 5d": 0.065, "N 2p": 0.093}}, "ground_state": {"method": "r²SCAN", "program": "our DFT code", "energy_above_hull_meV_per_atom": 20, "magnetic_order": "ferromagnetic", "kind_of_order_is_decided_in_this_method": false}, "notes_on_the_results": {"notes": ["Within 1.5 eV of the Fermi level the density of states, per eV and atom and averaged over about 0.1 eV, is highest (1.67) at the upper end of that range. Within 1.5 eV of the Fermi level it is lowest (0.56) at −1.45 eV.", "The remaining notes are on the crystal's structure and ground state.", "The magnetic order is undecided, since a rougher run with opposed spins, which are slight within the atomic spheres, ended near or below parallel spins and wasn't followed up. DFT often gives a metal weak moments that the real one lacks, so this one's may not be real."]}, "run_times": {"this_property": ["Our DFT code, r²SCAN single point with density of states (18 atoms, 100 k-points, 630-point k-mesh for the density of states, spin-polarised): 8.0 min on 16 vCPUs (AMD EPYC)."]}}